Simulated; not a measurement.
{"formula": "Ra3TeSe2", "space_group": "P-3m1", "property": "spin–orbit splittings at the band edges", "method": {"name": "r²SCAN with spin–orbit coupling", "program": "dft", "known_error": "In our tests on 11 semiconductors with no atom heavier than tellurium, r²SCAN's split-off energies were typically 5% under the measured ones (in Carrier and Wei, arXiv:cond-mat/0403409), while its gaps are usually too narrow, and its spin splittings have had only one test against measurement (Sakano et al., arXiv:1205.3005)."}, "notes": ["The bands, and so the gap, were made self-consistent with spin–orbit coupling, with no atom moved.", "The crystal has an inversion, which with time reversal keeps every level twofold, so no band's spins are split.", "The remaining notes are on the crystal's structure and ground state.", "Nearly all the compounds of Ra from which the hull is built are copies of like elements' compounds, so a missing competing phase is likelier than usual.", "The gap in r²SCAN+rVV10 is typically 20 to 30% too narrow, by our tests.", "With spin–orbit coupling a gap in r²SCAN+rVV10 is usually too narrow, so it needn't be nearer the real one than the gap without."], "values": {"r²SCAN_gap_without_the_coupling_eV": 2.28, "r²SCAN_gap_with_the_coupling_eV": 2.05, "valence_top_at": "Γ", "conduction_bottom_at": "M", "valence_spin_splitting_meV": 0, "valence_spin_splitting_coefficient_α_eV_Å": 0, "conduction_spin_splitting_meV": 0, "conduction_spin_splitting_coefficient_α_eV_Å": 0}, "structure": {"cell": {"a": 4.903, "c": 12.037}, "sites": [["Ra", "1a", 0, 0, 0], ["Ra", "2d", "1/3", "2/3", 0.3201], ["Te", "1b", 0, 0, 0.5], ["Se", "2d", "1/3", "2/3", 0.8399]], "relaxed_in": "r²SCAN+rVV10", "starting_structure": "a guess, made by putting other elements into another crystal's structure, with its cell estimated from like compounds, by learned potentials and a fit to DFT's volumes"}, "ground_state": {"method": "r²SCAN+rVV10", "program": "dft", "energy_above_hull_meV_per_atom": 10, "magnetic_order": "none"}, "notes_on_the_results": {"notes": ["Without the coupling, the valence edge at Γ has three levels within 182 meV. With it, the second pair of levels there lies 147 meV lower than the first, and the third 778 meV lower. The closest fit to one threefold level has a split-off energy of 688 meV. That doesn't count as a value, since without the coupling another level lies 744 meV lower, and the coupling here may be strong enough to mingle the two.", "Without the coupling, the conduction edge isn't a threefold level that lies clear of the other bands, so it gets no split-off energy."]}, "run_times": {"this_property": ["r²SCAN single point, 2 runs (6 atoms): 12 s (50 k-points) and 18 s (144 k-points) on 4 vCPUs (Intel Xeon).", "r²SCAN single point with band energies, 2 runs (6 atoms, 50 k-points): 18 s (bands at 20 k-points) and 31 s (bands at 51 k-points) on 4 vCPUs (Intel Xeon).", "r²SCAN+SOC single point with band energies (6 atoms, 50 k-points, with a search for the band edges over many further k-points): 4.3 min on 16 vCPUs (Intel Xeon).", "Together these used 75 vCPU-minutes."]}}